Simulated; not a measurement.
{"formula": "C3H9Br2N", "space_group": "P2_1/c", "property": "orbital make-up of the electronic states", "method": {"name": "r²SCAN+rVV10, with Löwdin's projections of the states", "program": "our DFT code", "known_error": "In our tests on 61 crystals, our DFT code and VASP agreed within 0.05 eV on a centre and 1 point on a share nine times in ten, but another choice of orbitals often changes a share by 10 to 60% of itself, and typically moves a centre by 0.1 eV, or by 0.3 for an early metal's d and 0.7 for a metal's p."}, "notes": ["Our DFT code projects the states on free atoms' orbitals, made orthogonal by Löwdin's method, and our own script averages over energy, so counts and shares are approximate.", "A shell's centre is the mean energy of the middle 80% of its filled states, over all its element's atoms, and its marks are the means around their 10% and 90% points. Its count includes its share of the bonds, so a formally empty shell has one too.", "What a shell has below the lowest energy that is counted, as in the 2s bands of N, O and F, is left out, so its count can be short.", "Energies are from the valence-band top, and states are counted down to −12 eV. A shell may have gaps between its marks, so its centre is a mean and needn't be a level. Weight in a distant band can pull a mark far out, and the centre too.", "The shares of the highest filled and the lowest empty state are means over any states that are degenerate with them. Those within 0.3 eV can differ, since a flatter band nearby can outweigh that state.", "The rest of the states lies in shells that aren't named, such as most elements' outer s, or in no orbital, as between the atoms.", "These states are calculated without spin–orbit coupling, which would split Br 4p.", "The remaining notes are on the crystal's structure and ground state.", "In a crystal of molecules, the gap in r²SCAN+rVV10 was typically 35 to 45% narrower than by G₀W₀ in our tests."], "caution": "The crystal's structure or ground state is in some doubt; see the notes after the results.", "values": {"filled_shells": {"C 2p": {"electrons_per_atom": 3.0, "centre_eV": -5.13, "lower_mark_eV": -7.9, "upper_mark_eV": -3.4}, "H 1s": {"electrons_per_atom": 0.6, "centre_eV": -5.33, "lower_mark_eV": -9.5, "upper_mark_eV": -3.2}, "N 2p": {"electrons_per_atom": 3.4, "centre_eV": -7.19, "lower_mark_eV": -9.6, "upper_mark_eV": -3.7}, "Br 4p": {"electrons_per_atom": 5.4, "centre_eV": -0.83, "lower_mark_eV": -3.4, "upper_mark_eV": -0.1}}, "shares_within_0.3_eV_of_the_valence_band_top_percent": {"Br 4p": 94, "C 2p": 3, "N 2p": 1, "H 1s": 1, "the rest": 1}, "shares_within_0.3_eV_of_the_conduction_band_bottom_percent": {"C 2p": 34, "Br 4p": 31, "H 1s": 8, "N 2p": 1, "the rest": 26}, "shares_of_the_highest_filled_state_percent": {"Br 4p": 94, "C 2p": 3, "N 2p": 1, "H 1s": 1, "the rest": 1}, "shares_of_the_lowest_empty_state_percent": {"C 2p": 31, "Br 4p": 29, "H 1s": 11, "the rest": 28}}, "structure": {"cell": {"a": 5.43, "b": 8.609, "c": 14.648, "beta": 105.66}, "sites": [["C", "4e", 0.0016, 0.184, 0.3934], ["C", "4e", 0.0294, 0.5906, 0.2692], ["C", "4e", 0.1462, 0.7405, 0.04], ["H", "4e", -0.016, 0.2639, 0.5292], ["H", "4e", 0.0895, -0.0083, 0.2612], ["H", "4e", 0.0924, 0.1849, 0.2188], ["H", "4e", 0.139, 0.2296, 0.8832], ["H", "4e", 0.1079, 0.0791, 0.4224], ["H", "4e", 0.1673, 0.5604, 0.3356], ["H", "4e", 0.2964, 0.6609, 0.0337], ["H", "4e", 0.2888, 0.734, 0.2314], ["H", "4e", 0.2891, 0.5522, 0.19], ["N", "4e", 0.1704, 0.6424, 0.2009], ["Br", "4e", 0.3161, 0.5608, 0.5834], ["Br", "4e", 0.4597, 0.1454, 0.6315]], "relaxed_in": "r²SCAN+rVV10", "starting_structure": "a measured one from the Crystallography Open Database"}, "ground_state": {"method": "r²SCAN+rVV10", "program": "our DFT code", "energy_above_hull_meV_per_atom": 92, "magnetic_order": "none"}, "notes_on_the_results": {"notes": ["The remaining notes are on the crystal's structure and ground state.", "The crystal's relaxation moved far from the starting structure.", "Its volume ends 7% smaller and its cell's b ends 10% shorter than in the measured structure from which it began. The calculation leaves out thermal and zero-point expansion."]}, "run_times": {"this_property": ["Our DFT code, r²SCAN+rVV10 single point with density of states (60 atoms, 45 k-points, 280-point k-mesh for the density of states): 46 s on 16 vCPUs (AMD EPYC)."]}}